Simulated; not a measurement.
{"formula": "Y6C2O3N", "space_group": "C2/m", "property": "Bader charges", "method": {"name": "r²SCAN, with Bader's analysis of the density", "program": "our DFT code", "known_error": "In our tests on over 100 crystals, our DFT code's and VASP's mean charges of an element differed by 0.01 e in the median, and by about 0.3 e at most, in perchlorates, where our DFT code's match a calculation with all the electrons."}, "notes": ["A Bader charge is not an oxidation state: in a salt it's usually smaller, and in an alloy it also counts how the atoms share the space.", "Our own script averages the atoms' charges, and gives any maximum of the density on a bond between two like atoms of a non-metal or metalloid to those atoms.", "Electrons between the atoms, as in an electride, count as an atom's unless the density has a maximum there."], "values": {"mean_charges_e": {"Y": 1.87, "C": -2.3, "O": -1.54, "N": -2.0}, "mean_basin_volumes_Å3": {"Y": 13.6, "C": 18.4, "O": 14.7, "N": 16.2}}, "structure": {"cell": {"a": 6.037, "b": 10.46, "c": 6.013, "beta": 109.54}, "sites": [["Y", "4i", 0.2473, 0, 0.241], ["Y", "8j", 0.247, 0.3335, 0.2418], ["C", "4g", 0, 0.1668, 0], ["O", "2c", 0, 0, 0.5], ["O", "4h", 0, 0.3333, 0.5], ["N", "2b", 0, 0.5, 0]], "relaxed_in": "r²SCAN", "starting_structure": "a calculated one from the Alexandria database"}, "ground_state": {"method": "r²SCAN", "program": "our DFT code", "energy_above_hull_meV_per_atom": 0, "magnetic_order": "none"}, "run_times": {"this_property": ["Our DFT code, r²SCAN single point with Bader charges (12 atoms, 8×8×8 k-mesh): 14 s on 16 vCPUs (AMD EPYC)."]}}